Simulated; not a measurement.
{"formula": "Pb2VO2(SeO3)2Cl", "space_group": "P2_1", "property": "formation and cohesive energy", "units": {"formation energy": "eV per atom", "cohesive energy": "eV per atom"}, "notes": ["The measured volume is a single paper's, mostly at room temperature, and other papers' can differ from it by 1 or 2%.", "These energies are for 0 K, without zero-point motion, and without spin–orbit coupling unless their method names it.", "The starting structure is a measured one from the Crystallography Open Database, with 28 atoms in the primitive cell.", "The ground states with a U are in PBE+U (U = 2.4 eV on V).", "A method without structure_from relaxed the crystal itself. Its time sums all of its runs on this crystal, with any search of magnetic orders. A method with structure_from starts from that ground state, whose runs its time leaves out, and so does one with relaxed_again_from, which then relaxes the crystal by its own method. Runs on elements and free atoms, which many crystals share, are mostly left out too. Machines differ, so like runs' times can differ severalfold. K-points are counted before symmetry."], "calculated": {"the local density approximation": [{"method": "LDA", "program": "our DFT code", "notes": ["Its PAW files were made for PBE, and in tests two programs' LDA formation energies typically differed by 0.01 eV per atom, and by 0.02 in oxides."], "values": {"formation energy": -1.586}, "volume_above_measured_percent": -6.4, "vCPU_hours": 0.53, "longest_run": "Our DFT code, LDA single point (28 atoms, 24 k-points, spin-polarised): 69 s on 4 vCPUs (Intel Xeon)"}], "GGAs": [{"method": "BLYP", "program": "our DFT code", "values": {"formation energy": -1.371}, "volume_above_measured_percent": 13.5, "vCPU_hours": 0.72, "longest_run": "Our DFT code, BLYP relaxation (28 atoms, 12 k-points, 11 steps): 78 s on 4 vCPUs (Intel Xeon)"}, {"method": "PBE", "program": "VASP 6.6.1", "values": {"formation energy": -1.336}, "volume_above_measured_percent": 6.7}, {"method": "PBE", "program": "our DFT code", "values": {"formation energy": -1.339}, "volume_above_measured_percent": 6.6, "vCPU_hours": 0.62, "longest_run": "Our DFT code, PBE single point (28 atoms, 24 k-points, spin-polarised): 68 s on 4 vCPUs (Intel Xeon)"}, {"method": "PBEsol", "program": "our DFT code", "values": {"formation energy": -1.388}, "volume_above_measured_percent": -1.3, "vCPU_hours": 0.47, "longest_run": "Our DFT code, PBEsol relaxation (28 atoms, 12 k-points, 7 steps): 53 s on 4 vCPUs (Intel Xeon)"}, {"method": "PBEsol", "program": "VASP 6.6.1", "values": {"formation energy": -1.387}, "volume_above_measured_percent": -1.2}, {"method": "revPBE", "program": "our DFT code", "caution": "Some of these results are doubtful; see the notes after them.", "values": {"formation energy": -1.219}, "volume_above_measured_percent": 22.1, "vCPU_hours": 0.96, "longest_run": "Our DFT code, revPBE relaxation (28 atoms, 12 k-points, 16 steps): 1.9 min on 4 vCPUs (Intel Xeon)", "notes_on_the_results": {"notes": ["Its relaxation moved far from the starting structure, so its bonding may differ from the real crystal's."]}}, {"method": "RPBE", "program": "our DFT code", "caution": "Some of these results are doubtful; see the notes after them.", "values": {"formation energy": -1.224}, "volume_above_measured_percent": 25.5, "vCPU_hours": 0.93, "longest_run": "Our DFT code, RPBE relaxation (28 atoms, 12 k-points, 14 steps): 57 s on 4 vCPUs (Intel Xeon)", "notes_on_the_results": {"notes": ["Its relaxation moved far from the starting structure, so its bonding may differ from the real crystal's."]}}], "GGAs with dispersion forces": [{"method": "BEEF-vdW", "program": "VASP 6.6.1", "values": {"formation energy": -1.361}, "volume_above_measured_percent": 8.7}, {"method": "optB86b-vdW", "program": "VASP 6.6.1", "values": {"formation energy": -1.464}, "volume_above_measured_percent": -0.3}, {"method": "optB88-vdW", "program": "VASP 6.6.1", "values": {"formation energy": -1.512}, "volume_above_measured_percent": 0.9}, {"method": "PBE+D3", "program": "our DFT code", "caution": "Some of these results are doubtful; see the notes after them.", "values": {"formation energy": -1.377}, "volume_above_measured_percent": 1.6, "vCPU_hours": 0.64, "longest_run": "Our DFT code, PBE+D3 relaxation (28 atoms, 12 k-points, 12 steps): 80 s on 4 vCPUs (Intel Xeon)", "notes_on_the_results": {"notes": ["D3's coefficients change steeply with this crystal's size, which may have given it a false cell, energy, modulus or magnetic order."]}}, {"method": "rev-vdW-DF2", "program": "VASP 6.6.1", "values": {"formation energy": -1.45}, "volume_above_measured_percent": 0.2}, {"method": "revPBE+D3", "program": "our DFT code", "caution": "Some of these results are doubtful; see the notes after them.", "values": {"formation energy": -1.304}, "volume_above_measured_percent": 1.8, "vCPU_hours": 0.61, "longest_run": "Our DFT code, revPBE+D3 single point (28 atoms, 24 k-points, spin-polarised): 71 s on 4 vCPUs (Intel Xeon)", "notes_on_the_results": {"notes": ["D3's coefficients change steeply with this crystal's size, which may have given it a false cell, energy, modulus or magnetic order."]}}, {"method": "rVV10", "program": "VASP 6.6.1", "values": {"formation energy": -1.481}, "volume_above_measured_percent": 2.0}, {"method": "vdW-DF-cx", "program": "VASP 6.6.1", "values": {"formation energy": -1.411}, "volume_above_measured_percent": -1.4}, {"method": "vdW-DF2", "program": "VASP 6.6.1", "values": {"formation energy": -1.536}, "volume_above_measured_percent": 8.8}, {"method": "vdW-DF3-opt2", "program": "VASP 6.6.1", "values": {"formation energy": -1.479}, "volume_above_measured_percent": -0.7}], "meta-GGAs": [{"method": "LAK", "program": "VASP 6.6.1", "values": {"formation energy": -1.556}, "volume_above_measured_percent": 3.6, "notes_on_the_results": {"notes": ["Its formation energy is from fcc Pb (space group Fm-3m), bcc V (space group Im-3m, antiferromagnetic in LAK, unlike the real metal), trigonal Se (space group P3_121), Cl₂ molecules and O₂ molecules."]}}, {"method": "MS2", "program": "VASP 6.6.1", "values": {"formation energy": -1.366}, "volume_above_measured_percent": 0.3}, {"method": "revTPSS", "program": "VASP 6.6.1", "notes": ["In our tests this functional took one or more elements, which it isn't run on, to energies that seem too low by over 0.1 eV per atom. A compound could do the same."], "values": {"formation energy": -1.315}, "volume_above_measured_percent": 1.5}, {"method": "r²SCAN", "program": "our DFT code", "values": {"formation energy": -1.468, "cohesive energy": 4.28}, "volume_above_measured_percent": 0.8, "vCPU_hours": 0.51, "longest_run": "Our DFT code, r²SCAN relaxation (28 atoms, 24 k-points, 12 steps): 25 s on 16 vCPUs (AMD EPYC)"}, {"method": "r²SCAN", "program": "VASP 6.6.1", "values": {"formation energy": -1.474, "cohesive energy": 4.26}, "volume_above_measured_percent": 0.8}, {"method": "r²SCAN+D3", "program": "our DFT code", "values": {"formation energy": -1.489}, "volume_above_measured_percent": -1.4, "vCPU_hours": 0.47, "longest_run": "Our DFT code, r²SCAN+D3 relaxation (28 atoms, 24 k-points, 12 steps): 23 s on 16 vCPUs (AMD EPYC)"}, {"method": "r²SCAN+D4", "program": "our DFT code", "values": {"formation energy": -1.511}, "volume_above_measured_percent": -0.7, "vCPU_hours": 0.64, "longest_run": "Our DFT code, r²SCAN+D4 single point with band energies (28 atoms, 24 k-points, bands at 58 k-points): 34 s on 16 vCPUs (Intel Xeon)"}, {"method": "r²SCAN+rVV10", "program": "our DFT code", "values": {"formation energy": -1.515, "cohesive energy": 4.42}, "volume_above_measured_percent": -2.1, "vCPU_hours": 0.59, "longest_run": "Our DFT code, r²SCAN+rVV10 relaxation (28 atoms, 24 k-points, 12 steps): 34 s on 16 vCPUs (AMD EPYC)"}, {"method": "SCAN", "program": "VASP 6.6.1", "values": {"formation energy": -1.467}, "volume_above_measured_percent": -0.2, "notes_on_the_results": {"notes": ["Its formation energy is from fcc Pb (space group Fm-3m), bcc V (space group Im-3m, ferromagnetic in SCAN, unlike the real metal), trigonal Se (space group P3_121), Cl₂ molecules and O₂ molecules."]}}, {"method": "r²SCAN+rVV10, corrected for spin–orbit coupling", "program": "our DFT code", "structure_from": "r²SCAN+rVV10", "spin_orbit_shift_from": {"formation energy": "r²SCAN+rVV10+SOC in our DFT code"}, "values": {"formation energy": -1.465}, "vCPU_hours": 0.12, "longest_run": "Our DFT code, r²SCAN+rVV10+SOC single point with band energies (28 atoms, 18 k-points, bands at 14 k-points): 27 s on 16 vCPUs (AMD EPYC)"}, {"method": "r²SCAN, corrected for spin–orbit coupling", "program": "our DFT code", "structure_from": "r²SCAN", "spin_orbit_shift_from": {"formation energy": "r²SCAN+SOC in our DFT code"}, "values": {"formation energy": -1.417}, "vCPU_hours": 0.11, "longest_run": "Our DFT code, r²SCAN+SOC single point with band energies (28 atoms, 12 k-points, bands at 14 k-points): 24 s on 16 vCPUs (AMD EPYC)"}], "functionals with a Hubbard U": [{"method": "PBE+U", "program": "our DFT code", "is_fitted_to_such_measurements": true, "notes": ["The reference energies of O₂, F₂, Cl₂ and each metal with a U, and most values of U, were fitted to measured formation enthalpies, which may have included this crystal's."], "values": {"formation energy": -1.574}, "volume_above_measured_percent": 6.6, "vCPU_hours": 0.67, "longest_run": "Our DFT code, PBE+U relaxation (28 atoms, 24 k-points, 14 steps): 34 s on 16 vCPUs (AMD EPYC)"}], "hybrid functionals": [{"method": "B3LYP", "program": "our DFT code", "values": {}, "volume_above_measured_percent": 9.2, "vCPU_hours": 2.3, "longest_run": "Our DFT code, B3LYP single point with band energies (28 atoms, 30 k-points, bands at 2 k-points): 2.0 min on 32 vCPUs (Intel Xeon)"}, {"method": "HSE06", "program": "our DFT code", "values": {"formation energy": -1.334}, "volume_above_measured_percent": 3.9, "vCPU_hours": 2.2, "longest_run": "Our DFT code, HSE06 single point with band energies (28 atoms, 30 k-points, bands at 4 k-points): 97 s on 32 vCPUs (Intel Xeon)", "notes_on_the_results": {"notes": ["Its formation energy is from fcc Pb (space group Fm-3m), bcc V (space group Im-3m, ferromagnetic in the lowest state that our search found in HSE06, unlike the real metal; the moments lower it by about 35 meV per atom), trigonal Se (space group P3_121), Cl₂ molecules and O₂ molecules."]}}, {"method": "HSE06+D3", "program": "our DFT code", "values": {"formation energy": -1.352}, "volume_above_measured_percent": -2.6, "vCPU_hours": 1.4, "longest_run": "Our DFT code, HSE06+D3 relaxation (28 atoms, 12 k-points, 10 steps): 93 s on 16 vCPUs (AMD EPYC)", "notes_on_the_results": {"notes": ["Its formation energy is from fcc Pb (space group Fm-3m), bcc V (space group Im-3m, ferromagnetic in the lowest state that our search found in HSE06+D3, unlike the real metal; the moments lower it by about 35 meV per atom), trigonal Se (space group P3_121), Cl₂ molecules and O₂ molecules."]}}, {"method": "HSEsol", "program": "our DFT code", "values": {"formation energy": -1.385}, "volume_above_measured_percent": -1.9, "vCPU_hours": 6.3, "longest_run": "Our DFT code, HSEsol relaxation (28 atoms, 12 k-points, 8 steps): 17 min on 16 vCPUs (AMD EPYC)", "notes_on_the_results": {"notes": ["Its formation energy is from fcc Pb (space group Fm-3m), bcc V (space group Im-3m, ferromagnetic in the lowest state that our search found in HSEsol, unlike the real metal), trigonal Se (space group P3_121), Cl₂ molecules and O₂ molecules."]}}, {"method": "PBE0", "program": "our DFT code", "values": {}, "volume_above_measured_percent": 3.6, "vCPU_hours": 2.3, "longest_run": "Our DFT code, PBE0 single point with band energies (28 atoms, 30 k-points, bands at 4 k-points): 2.2 min on 32 vCPUs (Intel Xeon)"}, {"method": "r²SCAN0", "program": "our DFT code", "values": {}, "volume_above_measured_percent": 0.0, "vCPU_hours": 1.5, "longest_run": "Our DFT code, r²SCAN0 relaxation (28 atoms, 12 k-points, 10 steps): 1.7 min on 16 vCPUs (AMD EPYC)"}, {"method": "r²SCANh", "program": "our DFT code", "values": {}, "volume_above_measured_percent": 0.5, "vCPU_hours": 1.8, "longest_run": "Our DFT code, r²SCANh single point with band energies (28 atoms, 30 k-points, bands at 3 k-points): 3.2 min on 16 vCPUs (AMD EPYC)"}, {"method": "HSE06, corrected for spin–orbit coupling", "program": "our DFT code", "structure_from": "HSE06", "spin_orbit_shift_from": {"formation energy": "r²SCAN+SOC in our DFT code"}, "values": {"formation energy": -1.283}, "vCPU_hours": 4.4, "longest_run": "Our DFT code, HSE06+SOC single point with band energies (28 atoms, 12 k-points, bands at 2 k-points): 8.0 min on 32 vCPUs (Intel Xeon)", "notes_on_the_results": {"notes": ["Its formation energy is from fcc Pb (space group Fm-3m), bcc V (space group Im-3m, ferromagnetic in the lowest state that our search found in HSE06, unlike the real metal; the moments lower it by about 35 meV per atom), trigonal Se (space group P3_121), Cl₂ molecules and O₂ molecules."]}}]}, "without_a_value": [{"methods": ["AM05 in VASP"], "why": "It ran, and gave no value of this that we count. Its report says: Elemental Cl couldn't be calculated in AM05, so there is no formation energy."}, {"methods": ["r²SCAN in ABINIT"]}, {"methods": ["r²SCAN-L in VASP"], "why": "Our set-up doesn't run it."}, {"methods": ["OFR2 in VASP"], "why": "Our set-up doesn't run it."}]}